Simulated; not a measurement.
{"property": "adsorption energy", "adsorbate": "SiH2(NEt2)2", "adsorbate_name": "bis(diethylamino)silane", "adsorbate_formula": "C8H22N2Si", "surface": "dried amorphous SiO₂, with strained, exposed Si and 1.4 free OH per nm²", "series": ["Adsorption of the disubstituted silanes, SiH2X2, on dried amorphous SiO₂, with strained, exposed Si and 1.4 free OH per nm², changing the group X", "Adsorption of SiH2(NEt2)2 on amorphous SiO₂, changing how the surface is ended"], "definition": "The energy of the slab with one adsorbate, less those of the relaxed clean slab and the free adsorbate, so that a negative one means binding. It has no zero-point, thermal or spin–orbit term.", "method": "Plane-wave PAW DFT, with a dipole correction and Gaussian smearing of 0.01 eV, extrapolated to none. r²SCAN+rVV10 relaxed the slabs at a cutoff of 570 eV with the Γ point. rev-vdW-DF2, RPBE-D3, HSE06-D3 and ωB97M-V are self-consistent single points on those structures, at 510 eV (570 for ωB97M-V). D3 is the dftd3 library's, with zero damping for RPBE and Becke–Johnson damping for HSE06. The free adsorbate is in a box, at Γ, relaxed from a conformer that the learned potential OrbMol chose. The DFT code's cutoffs are the middle of a smooth edge, and its single points have its search for lower electronic states. The slab's runs have no spin, and that with the adsorbate was tested for a magnetic state.", "slab": "The slab was cut from a glass that the learned potential PET-MAD-S 1.6 quenched from the melt, and that r²SCAN+rVV10 relaxed to zero stress. Its lower part is held, and the cut bonds there are capped with H or OH. That potential chose which silanols to condense, and annealed the top, and r²SCAN+rVV10 then chose among several forms. Its cell has 58 O, 29 Si and 8 H, and one adsorbate on one side, which is 0.69 per nm².", "search": "The learned potential PET-MAD with D3 and another learned potential proposed poses from 240 starts and 48 further moves. DFT took a few steps in 13 trials, and went on to relax 6. The search was for the whole molecule, and didn't look for its reactions, whose products may lie much lower. Starts were put in contact, so a barrier may lie between the gas and a structure here.", "known_errors": "Against 14 measured energies of small molecules on hydroxylated silica, r²SCAN+rVV10 failed our check. It missed them by 0.51 eV on average (95% of their mean), mostly binding too strongly, and changes between like cases by 0.30 eV (326%). The other methods' errors in the energies were 83% in rev-vdW-DF2, 78% in RPBE-D3, 101% in HSE06-D3 and 93% in ωB97M-V. All but one of those cases set a powder against the best site of a small patch of glass, which has deep hollows and strained Si. They leave out additions across a Si–O bond, by a rule made after the first results. On quartz, the one crystal, r²SCAN+rVV10's error was 5%. None of those adsorbates had Si. In 76 adsorptions of molecules on silicon and, less often, its oxide and nitride, mostly weak ones, the mean differences from our values corrected to CCSD(T) were 8% (0.05 eV) for r²SCAN+rVV10, 10% for rev-vdW-DF2, 12% for ωB97M-V, 15% for RPBE-D3 and 17% for HSE06-D3. In 70 random cases, two searches that were at least as thorough as this one differed by over 0.05 eV in five (by up to 1.2 eV, or about 50%), and in a sixth only one of them found a minimum with the molecule whole. So a lower structure is missed in a few per cent or more. In 25 cases, 1.3 to 2 times the area moved the energy by 0.02 eV on average (1%), and 0.19 at most. In 27 cases on nine crystalline faces, a slab half as thick again moved it by 0.01 eV on average (1%) and 0.08 at most, but on rutile TiO₂(110) the thickness moved it by up to 0.3 eV (12%). ", "notes": ["This is one patch of 1.5 nm² of one glass, whose sites differ from each other and from other patches'. It has strained small rings, and hollows about 5 Å deep. Its two silanols are a vicinal pair, with no hydrogen bond. One top Si is strongly flattened, and may be unusually reactive.", "The energies here count from a higher, metastable form."], "lower_product_from_another_start": {"about": "So in r²SCAN+rVV10 the whole adsorbate is at best metastable. The barrier to this wasn't calculated and may be high, and other products may lie lower.", "binding": "It is split into C4H12NSi (bonded to the surface's O) and C4H10N (bonded to the surface's Si). Within the adsorbate 1 Si–N bond opened. Within the slab 1 Si–O bond opened."}, "in_r²SCAN+rVV10": {"geometry": {"about": "A bond here is a distance within 0.4 Å of the sum of two covalent radii, or 0.3 Å with H.", "binding": "1 of its N is bonded to 1 Si of the surface.", "bonds_to_the_surface": {"adsorbate N (which had bonds to 2 C and 1 Si) to surface Si (which had bonds to 4 O)": {"ang": [1.94], "bond_index_ICOBI": [0.53]}}, "height_of_its_lowest_Si_over_the_outermost_O_ang": 0.24, "its_most_changed_bonds_free_and_adsorbed_ang": {"Si–N": [[1.713, 1.859], [1.711, 1.697]], "C–N": [[1.455, 1.521], [1.457, 1.517], [1.455, 1.469], [1.458, 1.468]], "Si–H": [[1.491, 1.468], [1.489, 1.478]]}, "angles_free_and_adsorbed_deg": {"at its bonded N": [[116.0, 119.4, 124.5], [106.7, 110.1, 111.2]]}, "largest_move_in_the_slab_but_for_H_ang": {"O": 0.47}, "shortest_distance_to_its_periodic_images_ang": 4.25}, "parts_of_the_energy_eV": {"straining_the_slab": 1.31, "straining_the_adsorbate": 0.57, "between_its_periodic_images_without_the_slab": -0.01, "joining_the_two_in_those_shapes": -3.68}, "rVV10's_term_within_the_whole_eV": -0.65, "bader_charges_e": {"net_on_the_adsorbate's_atoms": 0.1, "at_its_closest_bonds_before_and_after": {"adsorbate N (which had bonds to 2 C and 1 Si)": [-1.55, -1.59], "surface Si (which had bonds to 4 O)": [3.31, 3.31]}}, "dipole_of_the_free_adsorbate_debye": 1.08, "shift_of_the_vacuum_level_on_adsorption_eV": -1.24, "other_relaxed_structures": [{"binding": "1 of its H is bonded to 1 Si of the surface.", "energy_from_the_same_zero_eV": -0.95}], "structure": {"about": "In Å, from the slab's nearest atom, with z along the outward normal.", "cell_ang": [[12.048, 0.0, 0.0], [-0.184, 12.041, 0.0], [0.0, 0.0, 34.0]], "adsorbate": ["Si -0.05 -3.01 0.07", "H -0.62 -1.66 -0.16", "H 0.69 -3.67 -1.01", "C 1.31 -2.14 3.78", "C 0.97 -1.79 2.33", "N 0.98 -2.94 1.42", "C 2.18 -3.78 1.44", "C 3.45 -3.04 1.04", "H 0.66 -2.93 4.16", "H 2.34 -2.47 3.88", "H 1.18 -1.26 4.41", "H -0.02 -1.34 2.30", "H 1.67 -1.01 1.98", "H 2.30 -4.23 2.44", "H 2.02 -4.62 0.76", "H 3.36 -2.64 0.03", "H 4.30 -3.72 1.05", "H 3.67 -2.21 1.72", "C -2.10 -3.76 2.76", "C -2.50 -3.48 1.33", "N -1.58 -4.04 0.26", "C -1.12 -5.44 0.65", "C -2.22 -6.47 0.72", "H -1.08 -3.46 2.97", "H -2.21 -4.81 3.04", "H -2.77 -3.18 3.41", "H -3.50 -3.87 1.13", "H -2.55 -2.41 1.16", "H -0.38 -5.74 -0.08", "H -0.61 -5.34 1.61", "H -3.01 -6.20 1.42", "H -2.67 -6.65 -0.26", "H -1.78 -7.41 1.06"], "nearest_atoms_of_the_slab": ["H 0.00 0.00 0.00", "Si -2.42 -3.93 -1.49", "O -3.17 -2.44 -1.05", "O -1.51 -5.29 -2.05", "O -3.95 -4.76 -1.35", "O 0.71 -4.58 -3.47", "O -1.39 -2.94 -2.44", "O 5.24 -5.30 -0.99", "O 0.33 0.90 0.00", "O 0.65 -6.93 -2.42", "Si -0.32 -5.76 -3.04", "O 0.42 -8.63 -0.55", "O 2.84 -6.89 -1.01", "O 6.36 -2.81 -1.02", "Si 2.24 -4.12 -3.73", "O 3.21 -4.81 -2.62", "Si 1.58 -7.88 -1.50", "Si -4.51 -1.65 -1.34", "O 2.31 -2.49 -3.63", "O -4.25 -9.57 -0.34", "O -4.23 -0.15 -0.70", "Si -5.55 -4.38 -1.58", "O -1.87 -10.38 -0.78", "Si 3.99 -6.02 -1.85", "Si -0.28 -10.09 -0.96", "O -3.59 -6.07 -3.81", "Si -1.36 -2.20 -3.86", "H -5.19 -9.50 -0.50"]}}, "orbital_levels_from_the_vacuum_eV": {"about": "A thin slab's edges differ from a thick crystal's, and may be those of either face. An empty level within 1.2 eV of the vacuum is left out.", "r²SCAN+rVV10": {"clean_slab_over_the_whole_zone": {"highest_filled": -8.0, "lowest_empty": -2.19}, "free_adsorbate": {"highest_filled": -4.99}, "with_the_adsorbate_on_the_mesh": {"highest_filled": -5.57, "shares_of_those_on_the_adsorbate": [0.99]}}, "HSE06": {"clean_slab_over_the_whole_zone": {"highest_filled": -8.93, "lowest_empty": -2.01}, "free_adsorbate": {"highest_filled": -5.65}, "with_the_adsorbate_on_the_mesh": {"highest_filled": -6.24, "shares_of_those_on_the_adsorbate": [0.99]}}}, "runs_below": "They are those on the slab with its adsorbate, and any that ran out of memory. The references' had like inputs, and are left out with their warnings. The first steps were stopped after six on purpose, which the DFT code can call a failure.", "run_times": ["relaxations with a learned potential, and not DFT (128 atoms): 63 s on one shared H100.", "search for poses with the learned potential PET-MAD-S 1.6.0 and D3 (128 atoms): 1,570 s on 16 vCPUs (AMD EPYC).", "r²SCAN+rVV10 first steps from several poses in the DFT code, 4 runs (128 atoms): 225 to 871 s each on 8 vCPUs (AMD EPYC, Intel Xeon).", "r²SCAN+rVV10 relaxation, 6 runs (128 atoms): 174 to 643 s each on 8 vCPUs (AMD EPYC, Intel Xeon).", "run in the DFT code that needed more memory, 6 runs: 75 to 1,071 s each on 8 vCPUs (AMD EPYC, Intel Xeon).", "r²SCAN+rVV10 single point, 4 runs (128 atoms): 87 to 229 s each on 16 vCPUs (Intel Xeon).", "rev-vdW-DF2 and RPBE single points, 2 runs (128 atoms): 69 to 134 s each on 8 vCPUs (Intel Xeon).", "HSE06 single point, 2 runs (128 atoms): 456 to 623 s each on 8 vCPUs (Intel Xeon).", "ωB97M-V single point, 2 runs (128 atoms): 527 to 649 s each on 16 vCPUs (AMD EPYC, Intel Xeon)."]}